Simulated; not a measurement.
{"formula": "Ag2InGaO4", "space_group": "P-3m1", "property": "point defect", "of": {"defect": "In vacancy"}, "method": {"name": "r²SCAN supercell at one k-point, searched from several starting structures in PBEsol, corrected for its size, and set against HSE06's band edges", "program": "VASP 6.6.1, with our DFT code for the band edges and the permittivity, and pydefect 0.10.1 for the correction", "known_error": "This sort of defect wasn't checked systematically, but donors' levels deeper than 0.1 eV were 0.4 eV from measured ones on average, and anion vacancies' 0.6 eV, and localised holes were up to 0.8 eV too deep; formation energies were 0.5 eV off for Schottky and Frenkel pairs, nearly all in halides, and a like calculation of neutral oxygen vacancies was 0.8 eV off."}, "notes": ["Charges from +1 to −3 were calculated, in a supercell of 96 atoms whose images lie 10.8 Å apart. There, at one mean-value k-point, away from Γ, VASP relaxed 28 defect structures with PBEsol, and then, with r²SCAN, the best at each charge that the defect held. A relaxation stops, often at its first step in the second functional, once it is predicted to gain under 4 meV more in the first or 8 meV in the second, and that gain is counted. One that runs out of steps may have up to 50 meV left. The size correction (after Kumagai and Oba) uses a static permittivity of 7.8 to 11.2 by axis.", "At a charge of −1 or above, the vacancy's holes can bond the anions around it in many ways. So further starting structures brought those anions together, or moved one towards the empty site. The most promising new structures, if any, were also relaxed in r²SCAN, and count where it finds them clearly lower. A still lower one isn't ruled out.", "The remaining notes are on the crystal's structure and ground state.", "r²SCAN puts Cu's and Ag's filled d levels too high, so such a compound's gap is typically 0.8 to 1.5 eV too narrow, and can close."], "caution": "Some of these results are doubtful; see the notes after them.", "structure": {"cell": {"a": 3.129, "c": 12.581}, "sites": [["Ag", "2d", "1/3", "2/3", 0.2575], ["In", "1a", 0, 0, 0], ["Ga", "1b", 0, 0, 0.5], ["O", "2d", "1/3", "2/3", 0.0915], ["O", "2d", "1/3", "2/3", 0.4242]], "relaxed_in": "r²SCAN", "starting_structure": "a calculated one from the Open Quantum Materials Database"}, "values": {"host_band_gap_eV": 1.75, "stable_charges": [1, -2, -3], "further_charges_may_be_stable": true, "transition_levels": [{"charges": "+1/-2", "above_valence_band_eV": 0.47, "below_conduction_band_eV": 1.28}, {"charges": "-2/-3", "above_valence_band_eV": 1.11, "below_conduction_band_eV": 0.64}], "formation_energy_with_fermi_level_at_valence_band_top_eV": {"+1": 4.95, "-1": 5.89, "-2": 6.36, "-3": 7.47}, "formation_energy_with_fermi_level_in_mid_gap_eV": 4.61, "growth_for_these_energies": {"chemical_potentials_from_elements_at_0_K_eV": {"In": -3.59}, "in_equilibrium_with": ["the phases into which the crystal would decompose, in its place", "elemental Ag", "solid AgInO₂ from the Materials Project", "solid In₂O₃ from the Materials Project"]}, "unpaired_electrons": {"+1": 0, "-2": 1, "-3": 0}}, "ground_state": {"method": "r²SCAN", "program": "our DFT code", "energy_above_hull_meV_per_atom": 49, "magnetic_order": "none"}, "notes_on_the_results": {"notes": ["Aligned by the mean electrostatic potential, HSE06's valence-band top lies 0.67 eV below r²SCAN's, and its conduction-band bottom 0.24 eV above r²SCAN's, whose gap is 0.84 eV with the supercell's settings. Unless it is said below, a deep level stays put while those edges move, so its depth changes by that edge's shift.", "The level (+1/−2) is where those two charges cross, but the charge 0 may be stable between them, since its hole might trap itself in so polar a crystal, and no distortion that would trap it was calculated. The charge of +1 may not be stable at all, since the state at a charge of 0 may lie lower. At the level (−2/−3) the hole is localised on a single O (one with 1 Ag and 2 In neighbours), though it is at the point of spreading. Its energy is taken from the orbital that it empties, in the distorted cell with that orbital filled, since r²SCAN would spread it out, and moves with the valence-band top from r²SCAN to HSE06. In our tests holes that spread this far over their neighbours came out 0.2 to 0.3 eV too deep in a cell of the usual size.", "At a charge of −3, its 6 nearest O (at first 2.14 Å away) move about 0.15 Å outwards. At a charge of +1, one O atom nearby moves 1.8 Å, into the empty site, and then has 2 O at 1.48 Å. At a charge of −2 the defect has the localised hole. 42% of its orbital is on one O, with 17% on one Ag nearby. The O's bond to Ag, of 2.00 Å, hardly changes, and its 2 bonds to In, of 2.08 Å, lengthen by 0.07 Å.", "At a charge of −1 it or the atoms near it can rearrange, but the best such structure that was found misses being stable by 0.01 eV where it comes nearest: its 6 nearest O (at first 2.14 Å away) move by up to 0.2 Å outwards and 0.4 Å inwards, and two O have formed a bond of 1.54 Å.", "By these energies the crystal can't form from O₂ at 1000 K and 1 bar (−1.10 eV for O), so, of the growths that its competing phases allow, the one that needs the least of that gas is taken, whether or not it is the best. These energies put the crystal 49 meV per atom above its competing phases of other formulas, so it is taken as level with them, which narrows the chemical potentials' range or fixes them.", "The following capture's numbers are only for information, and aren't settled, since the carrier is loosely trapped, and in GaN such a one's emission came out 0.8 eV too low. At a charge of −2 the defect can capture an electron from the conduction-band bottom, which frees 0.64 eV. The atoms then move, by 2.0 amu^½ Å in mass-weighted distance, and give 0.31 eV to phonons, so the emission peaks at 0.33 eV. Of that relaxation, 0.13 eV is the correction for the cell's size, mostly for the ions' polarisation beyond it. The motion and its forces are only those within the cell. By the forces that set off that motion, the phonons' mean energy is 47 meV, and so the Huang–Rhys factor is 6.5. That makes the band 0.28 eV wide at half its height in the cold, and 0.33 eV at 300 K. The two states' parabolas cross 0.09 eV up, which is the classical barrier to capture without light. Any error in HSE06's gap passes into these energies.", "These further numbers aren't settled. A state at a charge of 0 isn't counted, since this method can't put a further, loosely held hole on the same footing as the trapped first one. If it is counted, then by r²SCAN's own states, at +1, 0, −1, −2 and −3, without the trapped one, the metastable (0/−1) lies 0.27 eV above the valence-band top, and (+1/−1) lies 0.47 eV above the valence-band top. A carrier in a wide orbital is counted from its band edge there, and moves with it from r²SCAN to HSE06. The energy of so spread a hole depends on the cell. At its one k-point, the perfect crystal's highest filled level lies 0.02 eV below the valence-band top.", "With the Fermi level at the valence-band top, Ga on In's site and a distant vacancy of Ga together cost 0.6 eV less, so there this vacancy may turn into such a pair. With the Fermi level at the valence-band top, Ag on In's site and a distant vacancy of Ag together cost 2.6 eV less, so there this vacancy may turn into such a pair.", "The size correction reaches 2.3 eV, so the energy at a charge of −3 is less sure. Only the nearest neighbours are listed, so longer bonds may be left out."]}, "run_times": {"this_property": ["Our DFT code, r²SCAN single point (8 atoms, 144 k-points): 5 s on 4 vCPUs (Intel Xeon 6975P-C).", "Our DFT code, HSE06 single point with band energies (8 atoms, 225 k-points, bands at 2 k-points): 49 s on 16 vCPUs (AMD EPYC).", "Our DFT code, r²SCAN single point with band energies (8 atoms, 225 k-points, bands at 4 k-points): 5 s on 4 vCPUs (Intel Xeon).", "Our DFT code, r²SCAN DFPT Γ-point phonons, permittivity and Born charges with their ground state (8 atoms, 225 k-points, further k-points of its own for the field's response): 2.6 min on 4 vCPUs (Intel Xeon Platinum 8488C).", "pydefect, finite-size charge corrections, 35 runs: 2 to 6 s each on 4 vCPUs, summing to 94 s.", "Its runs, timed or not, include those on the perfect crystal, and any on an element, but not those behind its hull of competing phases."]}}